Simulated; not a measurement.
{"material": "Al0.75Sc0.25N with La on 8.33% of the cation sites, as a (0001) film at -3% biaxial strain", "series": ["Wurtzites with 4 La on cation sites, in a cell of 48 formula units, as a film at -3% strain: the host changes", "Al0.75Sc0.25N with 4 X on cation sites, in a cell of 48 formula units, as a film at -3% strain: the element X changes", "Al0.75Sc0.25N with 4 La on cation sites, in a cell of 48 formula units, as a film: the strain changes", "Al0.75Sc0.25N with n La on cation sites, in a cell of 48 formula units, as a film at -3% strain: the number n changes"], "method": "Plane-wave PAW DFT in our DFT code, with static nuclei, in a neutral periodic cell of 48 formula units, Al32Sc12La4N48. Structures were searched with the learned potential PET-MAD, which also proposed the steps, and relaxed on r²SCAN+rVV10's forces at the k-point (¼, ¼, ¼). Values in r²SCAN, PBEsol and LDA are each relaxed again in that functional, on its own lattice, and HSE06's are single points on the r²SCAN+rVV10 structures. Energies, gaps and charges are taken on four k-points that include Γ, after a search for lower electronic states, which also tries spin in the main method, and in the others if the gap is narrow. A gap is between the last filled and the first empty level there, a defect's included. The smooth cutoff is centred at 570 eV, or 510 eV in HSE06. The film is a bulk cell with no surfaces, whose plane is held at this strain from the same composition's stress-free wurtzite phase (positive is tensile). Its height is free. The cations are in one fixed quasi-random arrangement. Coordinations are Hoppe's effective ones, with their weighted bond lengths. The layered structure is the wurtzite's own cell, relaxed with each column's mean buckling held at zero, so it needn't be a minimum. Two cells' levels are lined up by the mean electrostatic potential at their N atoms. There is no vibrational, surface or interface energy.", "known_errors": ["The checks against measurements give mean differences, for r²SCAN+rVV10 unless another method is named. Our marks were set beforehand. A value's is in brackets, and changes between compositions or stresses have to be within 50% of their size, with 80% going the right way.", "The lattice constant a, against AlScN and GaScN films: 0.8% off on 13 values (mark 1%); the changes are 31% off; 9 of 9 go the right way. This met our marks.", "The ratio c/a, against AlScN, AlBN, GaScN and ZnMgO films: 0.9% off on 20 values (mark 1.5%); the changes are 33% off; 12 of 12 go the right way. This met our marks.", "The HSE06 gap, against AlScN, AlBN, AlYN and ZnMgO films: 12% off on 13 values (mark 10%); the changes are 39% off; 7 of 8 go the right way. This missed our marks.", "The dopant's share past which rock salt is lower than wurtzite, against where it first appears in films: 33% off on 4 values (mark 25%). This missed our marks. It's 49% against 35 to 40% in AlScN, 37% against 58% in ZnMgO, and 19% against 30% in AlCrN.", "Other dopants weren't checked, nor the effects of vacancies or strain.", "VASP's r²SCAN+rVV10 differs by 1% on 7 energies (of 339 meV per formula unit on average).", "In undoped crystals, on 33 energies (of 350 meV per formula unit on average), the differences from the RPA are 3% for r²SCAN+rVV10, 5% for r²SCAN, 9% for PBEsol, 6% for LDA and 4% for HSE06.", "A doped cell's stress-free phases are searched twice, the second time harder. So a lower form may remain.", "Another quasi-random arrangement of the dopants changed 36 energies between phases by 5% on average, and 27 meV per formula unit at most."], "changes": {"from": "Al0.75Sc0.25N with La on 8.33% of the cation sites, as a (0001) film at 0% biaxial strain", "the wurtzite phase's gap, in eV": {"r²SCAN+rVV10": 0.04, "r²SCAN": 0.05, "PBEsol": 0.05, "LDA": 0.05, "HSE06": 0.07, "methods_agree_on_the_sign": "yes"}, "the wurtzite phase's last filled and first empty levels, in eV": {"HSE06": [-0.02, 0.05]}}, "phases": {"wurtzite": {"search": "PET-MAD relaxed 17 starts, of which 17 kept this phase, and r²SCAN+rVV10 refined 1.", "r²SCAN+rVV10": {"a_A": 3.193, "c_A": 5.241, "c_over_a": 1.641, "mean_u": 0.3801, "least_and_most_buckling_of_a_column_A": [0.3, 0.77], "volume_per_cation_site_A3": 23.14, "by_element": {"Al": {"coordination": 4.0, "bond_A": 1.89, "bader_charge_e": 2.49}, "La": {"coordination": 4.0, "bond_A": 2.297, "bader_charge_e": 1.77}, "Sc": {"coordination": 3.9, "bond_A": 2.067, "bader_charge_e": 1.86}, "N": {"coordination": 3.6, "bond_A": 1.928, "bader_charge_e": -2.27}}, "mean_stress_in_the_plane_GPa": -9.8}, "r²SCAN": {"a_A": 3.197, "c_A": 5.253}, "PBEsol": {"a_A": 3.198, "c_A": 5.235}, "LDA": {"a_A": 3.173, "c_A": 5.187}, "gap_eV": {"r²SCAN+rVV10": 2.98, "r²SCAN": 3.02, "PBEsol": 2.6, "LDA": 2.54, "HSE06": 3.84}}, "layered hexagonal (held flat)": {"not_found": "In r²SCAN+rVV10 it distorted past our own limit of 0.40 Å rms. It ended 0.47 Å rms from that lattice's sites. That end lies at +442.6 meV per formula unit from the wurtzite phase."}}, "r²SCAN+rVV10_structure_of_the_wurtzite_phase": {"cell_A": [[9.579, 0.0, 0.0], [0.0, 11.061, 0.0], [0.0, 0.0, 10.482]], "fractional_positions": {"Al": "0.0013 0.0050 0.9938; 0.1579 0.2468 0.0187; 0.0001 0.1583 0.2532; 0.1638 0.4059 0.2527; 0.9944 0.9945 0.4952; 0.1586 0.2430 0.4934; 0.9990 0.1454 0.7428; 0.9987 0.4971 0.0257; 0.1661 0.9296 0.2523; 0.9979 0.4968 0.5075; 0.1645 0.7523 0.5172; 0.9921 0.6687 0.7446; 0.1622 0.9166 0.7417; 0.3360 0.1758 0.2613; 0.5049 0.4107 0.2699; 0.5089 0.2437 0.4981; 0.3266 0.4937 0.0248; 0.4984 0.7659 0.9924; 0.5065 0.9267 0.2530; 0.5056 0.7552 0.5010; 0.5005 0.9159 0.7397; 0.8390 0.2380 0.0127; 0.6655 0.1638 0.2568; 0.6738 0.9952 0.4974; 0.8356 0.2364 0.4978; 0.6730 0.1508 0.7406; 0.8322 0.7637 0.9843; 0.8285 0.9299 0.2432; 0.6725 0.5041 0.5042; 0.8352 0.7525 0.5139; 0.6692 0.6865 0.7395; 0.8378 0.9171 0.7445", "La": "0.1783 0.4052 0.7702; 0.0047 0.6934 0.2605; 0.8318 0.3993 0.7603; 0.6513 0.5193 0.0005", "Sc": "0.1617 0.7514 0.9734; 0.3200 0.9965 0.0147; 0.4958 0.2487 0.9994; 0.3328 0.9948 0.4776; 0.3328 0.1494 0.7432; 0.4994 0.4138 0.7252; 0.3395 0.6811 0.2336; 0.3297 0.5033 0.4733; 0.3480 0.6693 0.7490; 0.6690 0.9967 0.9905; 0.8340 0.4063 0.2546; 0.6649 0.6859 0.2601", "N": "0.0016 0.0008 0.1825; 0.1642 0.2406 0.2000; 0.9984 0.1561 0.4326; 0.1473 0.4056 0.4370; 0.9995 0.9883 0.6773; 0.1533 0.2197 0.6703; 0.0010 0.1689 0.9355; 0.1620 0.4151 0.9929; 0.0100 0.4957 0.2032; 0.1893 0.7881 0.1604; 0.0005 0.6658 0.4780; 0.1452 0.9045 0.4308; 0.0039 0.5141 0.6840; 0.1592 0.7523 0.7042; 0.9767 0.6513 0.9377; 0.1540 0.9293 0.9192; 0.3365 0.0102 0.2247; 0.5041 0.2520 0.2043; 0.3351 0.1817 0.4413; 0.5174 0.4087 0.4513; 0.3316 0.9778 0.6767; 0.5157 0.2319 0.6784; 0.3134 0.1692 0.9461; 0.4577 0.4122 0.9221; 0.3374 0.4871 0.2125; 0.5052 0.7758 0.1717; 0.3319 0.6916 0.4393; 0.5211 0.9107 0.4312; 0.3403 0.5111 0.6622; 0.5117 0.7619 0.6772; 0.3504 0.6541 0.9590; 0.4848 0.9203 0.9213; 0.6633 0.0083 0.1923; 0.8336 0.2262 0.1935; 0.6694 0.1588 0.4380; 0.8331 0.4088 0.4653; 0.6686 0.9902 0.6852; 0.8377 0.2091 0.6729; 0.6806 0.1734 0.9237; 0.8472 0.4021 0.9925; 0.6558 0.5055 0.2227; 0.8154 0.7784 0.1619; 0.6733 0.6701 0.4572; 0.8344 0.9110 0.4315; 0.6598 0.5256 0.6884; 0.8363 0.7577 0.6916; 0.6629 0.7108 0.9176; 0.8513 0.9220 0.9243"}}, "run_times": ["one phase's search with PET-MAD, and its r²SCAN+rVV10 relaxations in our DFT code, 2 runs (96 atoms): 236 to 328 s each on 4 vCPUs (AMD EPYC).", "one phase's r²SCAN+rVV10 relaxations in our DFT code as a clamped film, with starts and steps from PET-MAD (96 atoms): 176 s on 4 vCPUs (AMD EPYC).", "one route's r²SCAN+rVV10 relaxations and elastic bands in our DFT code, with starts and steps from PET-MAD (96 atoms): 5,387 s on 4 vCPUs (AMD EPYC).", "r²SCAN+rVV10 single points in our DFT code, with a search for lower electronic states and Bader charges (96 atoms): 217 s on 16 vCPUs (AMD EPYC).", "the phases, bands and saddle relaxed again in r²SCAN, in our DFT code, with steps from PET-MAD (96 atoms): 1,645 s on 8 vCPUs (AMD EPYC 9755).", "r²SCAN single points in our DFT code, with a search for lower electronic states (96 atoms): 363 s on 8 vCPUs (Intel Xeon).", "the phases, bands and saddle relaxed again in PBEsol, in our DFT code, with steps from PET-MAD (96 atoms): 1,514 s on 8 vCPUs (AMD EPYC).", "PBEsol single points in our DFT code, with a search for lower electronic states (96 atoms): 102 s on 8 vCPUs (Intel Xeon).", "the phases, bands and saddle relaxed again in LDA, in our DFT code, with steps from PET-MAD (96 atoms): 3,450 s on 8 vCPUs (AMD EPYC).", "LDA single points in our DFT code, with a search for lower electronic states (96 atoms): 48 s on 8 vCPUs (AMD EPYC).", "HSE06 single points in our DFT code, with a search for lower electronic states (96 atoms): 24 s on one H100."]}